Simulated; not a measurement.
{"material": "amorphous Ge₃₈As₂₃Te₃₉", "family": "selector and phase-change alloys", "design": {"base": "As", "second": "Ge", "second_percent": 38, "third": "Te", "third_percent": 39, "fourth": null, "fourth_percent": 0}, "nominal_atomic_percent": {"As": 23.0, "Ge": 38.0, "Te": 39.0}, "method": "A learned potential (a NEP) cooled 6 melts of about 100 atoms (starting temperature 1200 K) at 0.7 K/ps, under 0.3 GPa, and another, PET-MAD, annealed them. r²SCAN+rVV10 then relaxed each glass's atoms and volume at 0 K. The melts were cooled under a load, which was chosen to bring six trial glasses near their measured densities. So fast a quench leaves more disorder than a real glass has, and the composition may really crystallise or unmix. The cells were relaxed in r²SCAN+rVV10 at one k-point, without spin, first by VASP and then more tightly by our DFT code, which moved a cell's atoms by up to 0.25 Å. The density, the neighbours, the spectrum and HSE06's levels are our DFT code's, of the cells as it left them. The moduli, the formation energy and any dielectric constant are VASP's, of the cells as VASP had left them. A cell counts as relaxed if no force is over 0.15 eV/Å. A learned potential proposes how the ions follow a strain or a field, and directions in which it slides are pinned. That can leave one cell's modulus a fifth too high. The moduli are Voigt's averages, an upper bound. Neighbours are counted within 0.4 Å of the sum of their covalent radii but not across four-membered rings, and their means are over the atoms. The mean bond length averages each kind of bond's median. The formation energy is from the elements' crystals and molecules, whose runs had their own cutoff and k-meshes, with no correction. The electrons' responses are plain r²SCAN's. The spectrum is our DFT code's, of independent electrons on a 2×2×2 mesh, with the empty bands raised by HSE06's shift. Tauc's line is fitted where α is 100,000 to 400,000 per cm. The index is at 1550 nm, from that spectrum alone. The index leaves out the defects' absorption, below the Tauc gap or under 0.25 eV in r²SCAN. A nearly gapless cell's index can be a fifth from the others'. The gap between a cell's HSE06 levels is left out where its gap at Γ in r²SCAN+rVV10 is under 0.25 eV, as such a cell may have a lower state with spin. In plain r²SCAN the mean gap of the cells whose HSE06 gaps are given is 0.44 eV at Γ, but 0.19 eV on the spectrum's mesh, so a gap at Γ can overstate a cell's band gap.", "check_against_measurements": {"summary": "Against measurements on chalcogenide films and glasses, this method's mean error, and its root-mean-square error in a change, were: density 3% low and 4% (32 cases, and 1 with no value); Young's modulus 14% low and 20% (32 cases); index 7% high and 11% (18 cases); dielectric constant κ 4% high and 24% (8 cases, and 2 with no value); Tauc gap 22% low and 29% (27 cases). Over amorphous materials of all sorts, they were 1% high and 2% for 50 bond lengths, and 1% high and 13% for 53 coordination numbers. Between like materials the Tauc gap did no better than predicting no change. There were too few cases to judge dielectric constant κ. No formation energy or thermal conductivity was compared. The check didn't have our DFT code's relaxation, spectra and levels, so the errors with those are untested.", "properties": {"density": {"bar": "met", "least_change_taken_as_resolved": "10%"}, "Young's modulus": {"bar": "missed, with an error in a change of 20%, against a bar of 13% and 44% for predicting no change", "least_change_taken_as_resolved": "22%"}, "refractive index": {"bar": "missed, with an error in a change of 11%, against a bar of 3.5% and 22% for predicting no change", "least_change_taken_as_resolved": "13%"}, "mean bond length": {"bar": "missed, with an error in a change of 2.7% among films, against a bar of 2% and 22% for predicting no change", "least_change_taken_as_resolved": "4%"}, "mean coordination number": {"bar": "missed, with an error in a change of 13% (15% among films), against a bar of 10% and 69% for predicting no change", "least_change_taken_as_resolved": "17%"}}, "failed": {"Tauc gap, between like materials": "an error in a change of 29%, against a bar of 9% and 24% for predicting no change"}}, "density_g_per_cm3": {"mean": 5.347, "standard_error": 0.009, "cells": 6}, "youngs_modulus_gpa": null, "refractive_index": null, "static_dielectric_constant": null, "tauc_gap_ev": {"mean": 0.358, "standard_error": 0.093, "cells": 6}, "mean_coordination": {"mean": 3.047, "standard_error": 0.014, "cells": 6}, "mean_bond_length_angstrom": {"mean": 2.604, "standard_error": 0.006, "cells": 6}, "formation_energy_ev_per_atom": {"mean": 0.077, "standard_error": 0.004, "cells": 6}, "reuss_lower_bound_on_youngs_modulus_gpa": null, "neighbours": {"As": {"As": {"number": 1.159, "median_distance_angstrom": 2.486}, "Ge": {"number": 1.507, "median_distance_angstrom": 2.491}, "Te": {"number": 0.428, "median_distance_angstrom": 2.649}}, "Ge": {"As": {"number": 0.912, "median_distance_angstrom": 2.491}, "Ge": {"number": 0.763, "median_distance_angstrom": 2.526}, "Te": {"number": 2.088, "median_distance_angstrom": 2.68}}, "Te": {"As": {"number": 0.252, "median_distance_angstrom": 2.649}, "Ge": {"number": 2.034, "median_distance_angstrom": 2.68}, "Te": {"number": 0.034, "median_distance_angstrom": 2.966}}}, "spectrum": {"note": "Near and below the gap it includes the defect states that so fast a quench leaves. There one cell's transition can dominate, and so coarse a mesh can exaggerate it. Points that those lowest transitions dominate are left out.", "photon_energy_ev": [0.9, 1.4, 1.9, 2.4, 2.9, 3.4], "epsilon_2": [9.459, 11.364, 13.41, 14.612, 15.485, 15.799]}, "each_cells_hse06_gap_between_levels_at_gamma_ev": [0.817, 0.458, null, 0.9, 0.668, 0.371], "hse06_shift_of_the_spectrum_ev": 0.262, "each_cells_refractive_index": [4.548, null, 4.612, 4.665, 4.86, 4.713], "notes_on_the_results": {"why_null": "Values of refractive_index and each_cells_refractive_index that aren't known to be sound are left out. Values of youngs_modulus_gpa, reuss_lower_bound_on_youngs_modulus_gpa and static_dielectric_constant that aren't known to be sound are left out.", "remarks": ["Cell 2 gave no response to a field. As VASP had left it, its gap in r²SCAN is under 0.25 eV on the spectrum's finer mesh, which is too narrow for a finite field, and its response is left out.", "Cell 3 gave no response to a field. As VASP had left it, its gap in r²SCAN is under 0.25 eV, which is too narrow for a finite field.", "HSE06's highest filled and lowest empty levels at Γ may be a defect's.", "HSE06's shift is how much further apart it puts the six levels on each side of the gap, on average, than r²SCAN does.", "Tauc's line is fitted to the cells' mean r²SCAN spectrum of independent electrons, raised by HSE06's shift, where α is 100,000 to 400,000 cm⁻¹.", "The cells that have a spectrum have a mean density of 5.347 g/cm³."]}, "run_times": ["melt and quench on a learned NEP in LAMMPS, and an anneal on PET-MAD-S 1.6, 6 runs (97 to 103 atoms): 730 to 1,059 s each on 4 vCPUs (AMD EPYC, Intel Xeon).", "r²SCAN+rVV10 relaxation in our DFT code, 6 runs (97 to 103 atoms): 61 to 128 s each on 8 vCPUs (AMD EPYC).", "r²SCAN optical spectrum and HSE06 levels in our DFT code, 6 runs (97 to 103 atoms): 97 to 257 s each on 16 vCPUs (AMD EPYC)."]}